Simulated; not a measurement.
{"formula": "PtCu4Au3", "space_group": "I4/mmm", "property": "Mössbauer parameters", "of": {"nucleus": "197Au"}, "method": {"name": "r²SCAN", "program": "dft", "known_error": "Those of linear gold(I) were 11 to 38% too small, and those of square-planar gold(III) up to 1.9 mm/s off, most of all where the measured one is near zero."}, "notes": ["Spin–orbit coupling is left out, which can move the gradients at and beside Pt and Au. In our tests it moved some heavy elements' by next to nothing, and Bi's in Bi₂Se₃ by over half."], "values": {"sites": {"Au1": {"isomer_shift_mm_per_s": null, "quadrupole_splitting_mm_per_s": 1.64, "Vzz_1e21_V_per_m2": 15.4, "asymmetry": 0, "Vzz_axis": "along c"}, "Au2": {"isomer_shift_mm_per_s": null, "quadrupole_splitting_mm_per_s": 0.79, "Vzz_1e21_V_per_m2": 7.46, "asymmetry": 0, "Vzz_axis": "along c"}}}, "structure": {"cell": {"a": 3.993, "c": 14.257}, "sites": [["Pt", "2a", 0, 0, 0], ["Cu", "8g", 0, 0.5, 0.1226], ["Au", "2b", 0, 0, 0.5], ["Au", "4e", 0, 0, 0.2487]], "relaxed_in": "r²SCAN", "starting_structure": "a calculated one from the Alexandria database"}, "ground_state": {"method": "r²SCAN", "program": "dft", "energy_above_hull_meV_per_atom": 0, "magnetic_order": "none"}, "notes_on_the_results": {"notes": ["The parameters are for atoms at rest. Velocities are for the γ ray of 77.3 keV. The splitting has the sign of eQVzz, for the ground level's tabulated quadrupole moment Q of +547 mb (Stone, IAEA, INDC(NDS)-0833, 2021). A site's number counts its element's sites in the structure's order.", "At Au1 the isomer shift comes out as +1.54 mm/s.", "At Au2 the isomer shift comes out as +1.30 mm/s.", "By Löwdin's projections in the DFT code, Au1's d orbitals hold 9.72 electrons, and dxy + dx²−y² − (dxz + dyz)/2 − dz² is −0.03, with z along the axis of Vzz; Au2's d orbitals hold 9.75 electrons, and dxy + dx²−y² − (dxz + dyz)/2 − dz² is −0.02, with z along the axis of Vzz. These counts move charge from anions to cations, so they compare only between sites with like neighbours, and to about 0.03 electron. A positive imbalance makes Vzz more positive, but uneven p orbitals, which aren't counted, often outweigh it.", "The isomer shift is against a source in Pt, from the density at the nucleus by a straight line that is fitted to the measured shifts of 12 sites. It misses those by nearly a fifth of their range, so the shift isn't given as a value."]}, "run_times": {"this_property": ["r²SCAN single point with electric field gradients (8 atoms, 3,456 k-points): 81 s on 4 vCPUs (Intel Xeon).", "r²SCAN single point with electric field gradients on a coarser k-mesh as a check (8 atoms, 1,728 k-points): 26 s on 4 vCPUs (Intel Xeon).", "r²SCAN single point (8 atoms, 800 k-points): 26 s on 4 vCPUs (AMD EPYC).", "Together these used 8.9 vCPU-minutes."]}}